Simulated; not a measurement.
{"step": "Rh(CH2CHCH2)2(CH2CHCH)* → Rh(CH2CHCH2)2* + CH2CHCH*", "face": "Rh(100)", "about": "Part of a network of reactions for the thermal atomic layer deposition of Rh on itself. The slab was cut from the crystal at rev-vdW-DF2's lattice (a = 3.811 Å), and is 7.6 Å thick, with its lowest 60% of atoms held. In rev-vdW-DF2 its surface energy is 14% above that of the lowest face that was tried, (111). In rev-vdW-DF2's tests of this slab with Cl, CO and an adatom, a finer k-mesh than the energies' moved an energy of adsorption by up to 0.01 eV (0.6%), a wider cell (where the site was the same) by 0.007 eV (0.4%), and more held layers by 0.02 eV (1.1%), where the percentages are of those energies' mean size.", "method": "Plane-wave PAW DFT in our DFT code. rev-vdW-DF2 made the structures and vibrations, from starts that learned potentials proposed, and r²SCAN+rVV10, optB88-vdW and RPBE are single points on those structures. optB88-vdW is close kin to rev-vdW-DF2, so their agreement shows little, and RPBE has no dispersion, so it binds large fragments too weakly. A star marks what is adsorbed. Each fragment is alone in its cell on a clean face, where a film that grows is crowded and rough. Energies are electronic, with no zero-point energy unless they say so. The slab is Rh125, with its lowest 75 atoms held, in a cell of 1.82 nm² by 25 Å, with a dipole correction. Its k-mesh is 2×2 shifted for structures and 3×3 shifted for energies, which are extrapolated from a Gaussian smearing of 0.2 eV. Each energy had a search for lower electronic states. rev-vdW-DF2's also tested for a magnet, and the other methods have spin only where it found one. Wavenumbers are with the slab held still, so by the reduced mass the stretch of a bond to one of its atoms is too low, by up to about half where that atom is much the lighter. Reactants and products are each at their lowest found, and apart, from runs that aren't among those timed here. Atoms count as bonded within 1.22 times the sum of their covalent radii plus 0.1 Å, and hollows of different stacking aren't told apart.", "search": "The learned potential PET-MAD began 32 scans, and refined the lowest, which it also tried at 24 other places. Another learned potential climbed from 32 copies of the lowest tops. A second search began from a low pose of Rh(CH2CHCH2)2(CH2CHCH)* that DFT had relaxed, and DFT also tried pulling that apart. DFT tried 5 of the lowest paths, and a lower one may exist. Moves between sites and conformers are taken to be faster than the step. One calculator jumped between all these structures, which is the likely cause of any warning on its trajectory's energy.", "known_errors": ["Against 15 barriers of small molecules on Ru, Rh, Ir and NiAl, derived from measurements (three are those of functionals that match molecular beams, one of them RPBE), the mean absolute error was 0.41 eV (46% of the mean size) in rev-vdW-DF2, 0.50 (55%) in r²SCAN+rVV10, 0.35 (39%) in optB88-vdW and 0.16 (18%) in RPBE. On average rev-vdW-DF2 put the 7 from the gas 0.56 eV (77%) too low, the 5 splittings on the surface 0.29 eV (31%) too low and the 3 recombinations 0.28 eV (22%) too high. In rev-vdW-DF2, 29 differences between them of over 0.2 eV (0.87 on average) were 58% off, and 86% had the right sign. So rev-vdW-DF2 missed our pass mark (0.2 eV and 25%, with differences under 50% off and 85% right in sign). RPBE met it. Trends between faces are barely tested. No measured case had a halogen, a precursor or a large ligand, or was on Mo or a silicide.", "In all 26 whole reactions that were checked against tabulated enthalpies (of metal halides, carbonyls and RuO₄), all four methods put the way from the gaseous precursor to the film too far uphill, by a mean 1.6 to 1.9 eV a molecule (47% to 57% of the mean size). Their spread doesn't show this error, and how it's shared among the steps is unknown.", "A random 162 steps were searched again on PET-MAD alone, about three times as hard and from another seed. In rev-vdW-DF2 its top was over 0.1 eV lower (about 14% of a typical barrier) in 24, and that much higher in 11. Only 10 of the lower ones were converged saddles that lead to the products, and those were at most 0.5 eV lower.", "As a test of the program alone, VASP made r²SCAN+rVV10 single points on the same structures for 1099 steps of smaller fragments without spin. Its barriers differed from our DFT code's by a mean 0.004 eV (0.6% of their mean size), and by at most 0.03."], "outcome": "The top is a saddle that was converged on DFT's forces, with a negative curvature along its mode. DFT relaxations from its two sides gave the structures before and after it. Those could stop at 0.05 eV/Å, so either may be a shelf and no true minimum.", "top_above_the_reactants_eV": {"rev-vdW-DF2": 0.18, "r²SCAN+rVV10": 0.18, "optB88-vdW": 0.17, "RPBE": 0.16, "range": "0.02 eV, 12% of their mean size (0.01 eV without RPBE)"}, "reaction_energy_eV": {"rev-vdW-DF2": -0.37, "r²SCAN+rVV10": -0.47, "optB88-vdW": -0.29, "RPBE": -0.46, "range": "0.18 eV, 45% of their mean size (0.18 eV without RPBE)", "signs": "agree"}, "rates": {"about": "By transition-state theory, at kT/h over the highest in free energy of the top and the two sides, with no tunnelling, diffusion or count of equivalent paths. Where two fragments meet, a constant is per site, and is to be multiplied by both coverages. The adsorbate's atoms vibrate harmonically on a rigid slab, with imaginary modes and those under 50 cm⁻¹ raised to that, which understates the entropy of what is loosely bound.", "°C": [200, 300, 400], "forward": {"rev-vdW-DF2_zero_point_change_to_the_top_eV": -0.02, "rev-vdW-DF2_prefactor_over_the_top_at_300_°C_per_s": "1.0e+13", "log10_rate_constant_per_s": {"rev-vdW-DF2": [11.3, 11.6, 11.9], "r²SCAN+rVV10": [11.3, 11.6, 11.9], "optB88-vdW": [11.3, 11.7, 11.9], "RPBE": [11.4, 11.8, 12.0], "range": [0.1, 0.2, 0.1], "range_without_RPBE": [0.0, 0.1, 0.0]}}, "backward": {"rev-vdW-DF2_zero_point_change_to_the_top_eV": 0.0, "rev-vdW-DF2_prefactor_over_the_top_at_300_°C_per_s": "1.1e+13", "log10_rate_constant_per_s": {"rev-vdW-DF2": [7.1, 8.2, 8.9], "r²SCAN+rVV10": [6.1, 7.3, 8.2], "optB88-vdW": [8.0, 8.9, 9.6], "RPBE": [6.3, 7.5, 8.4], "range": [1.9, 1.6, 1.4], "range_without_RPBE": [1.9, 1.6, 1.4]}}}, "in_rev-vdW-DF2": {"apart": {"Rh(CH2CHCH2)2(CH2CHCH)*": "Rh to 4 Rh; C to 1 Rh (×7); C to 2 Rh", "Rh(CH2CHCH2)2*": "Rh to 4 Rh; C to 2 Rh (×2); H to 1 Rh; C to 1 Rh (×2)", "CH2CHCH*": "C to 2 Rh (×2); C to 1 Rh; H to 1 Rh"}, "along_the_path": {"before": {"eV_against_the_top_on_the_structures_mesh": -0.18, "parting_Rh1–C18_Å": 2.07, "bonded": "Rh to 4 Rh; C to 1 Rh (×7); C to 2 Rh"}, "top": {"eV_against_the_top_on_the_structures_mesh": 0.0, "parting_Rh1–C18_Å": 2.52, "bonded": "Rh to 4 Rh; C to 1 Rh (×6); C to 2 Rh (×2)"}, "after": {"eV_against_the_top_on_the_structures_mesh": -0.15, "parting_Rh1–C18_Å": 3.16, "bonded": "Rh to 4 Rh; C to 1 Rh (×6); C to 2 Rh (×2); H to 1 Rh"}}, "at_the_top": {"bonds_to_the_slab_Å": {"Rh1–Rh(s)": [2.53, 2.58, 2.63, 2.66], "C2–Rh(s)": [2.1], "C5–Rh(s)": [2.23], "C7–Rh(s)": [2.17, 2.47], "C13–Rh(s)": [2.3], "C15–Rh(s)": [2.1], "C18–Rh(s)": [2.01, 2.37], "C20–Rh(s)": [2.25], "C22–Rh(s)": [2.09]}, "own_bonds_Å": {"C2–C5": 1.46, "C5–C7": 1.43, "Rh1–C10": 2.08, "C10–C13": 1.46, "C13–C15": 1.46, "Rh1–C18": 2.52, "C18–C20": 1.43, "C20–C22": 1.46}, "bader_charge_e": -0.51, "bader_charges_e": {"Rh1": 0.2, "C2": -0.13, "C5": -0.06, "C7": -0.16, "C10": -0.1, "C13": -0.08, "C15": -0.11, "C18": -0.25, "C20": -0.08, "C22": -0.12}, "work_function_eV": {"clean": 5.37, "with_it": 4.52}, "d_band_centre_of_the_bonded_atoms_when_clean_eV": -1.69, "largest_move_of_a_slab_atom_Å": 0.2, "wavenumbers_cm-1": "188i 78 85 103 104 107 116 124 145 159 166 177 279 316 320 364 371 418 436 452 458 471 514 540 616 623 643 670 701 750 827 843 846 900 902 903 929 942 953 954 973 979 1024 1056 1127 1142 1156 1160 1163 1197 1295 1311 1342 1350 1381 1385 1392 1402 2644 2657 2889 2917 2918 2934 2948 2955 2975 3000 3006 3010 3031 3062", "structure_Å": "Rh1 0.00 0.00 1.78; C2 1.79 1.82 2.15; H3 1.49 2.87 2.31; H4 1.23 1.18 2.89; C5 3.23 1.56 2.16; H6 3.56 0.63 2.62; C7 4.21 2.59 1.95; H8 3.83 3.64 2.03; H9 5.20 2.47 2.40; C10 0.72 -1.47 3.07; H11 -0.13 -2.08 3.40; H12 1.14 -0.88 3.90; C13 1.72 -2.19 2.29; H14 2.75 -1.82 2.38; C15 1.61 -3.64 2.09; H16 2.52 -4.20 2.34; H17 0.71 -4.10 2.53; C18 -2.25 -1.13 1.79; H19 -2.16 -2.06 2.37; C20 -3.39 -0.33 2.12; H21 -4.12 -0.81 2.79; C22 -3.48 1.13 2.03; H23 -4.32 1.56 2.59; H24 -2.54 1.67 2.22; Rh(s) -1.28 -1.31 0.03; Rh(s) -1.29 1.48 -0.01; Rh(s) 1.46 -1.37 0.16; Rh(s) 1.41 1.46 0.11; Rh(s) 4.12 1.40 0.13; Rh(s) 4.14 4.16 0.05; Rh(s) 1.43 -3.98 0.03; Rh(s) -3.95 -1.26 0.15; Rh(s) -3.96 1.44 0.02"}}, "notes": ["Whatever has over nine atoms other than H is in a wider cell than the rest. Each energy is taken against its own cell's clean slab."], "doubts": ["Some of these results are doubtful; see the notes after them."], "notes_on_the_results": {"doubts": ["Rh(CH2CHCH2)2(CH2CHCH)* is 0.24 eV higher in rev-vdW-DF2 in the lowest pose found with no bond past the usual limit."]}, "run_times": ["a search for a fragment's poses with the learned potential PET-MAD (149 atoms): 1,769 s on 16 vCPUs (AMD EPYC).", "a search for a step's saddles with the learned potential PET-MAD, 2 runs (149 atoms): 1,712 to 2,334 s each on 16 vCPUs (Intel Xeon).", "rev-vdW-DF2 search for a saddle and its ends in our DFT code, with the learned potential PET-MAD choosing the steps, 5 runs (149 atoms): 1,079 to 4,758 s each on 16 vCPUs (AMD EPYC, Intel Xeon).", "rev-vdW-DF2 relaxation of a slab in our DFT code (125 atoms): 209 s on 16 vCPUs (Intel Xeon).", "a run of our DFT code that needed more memory, 2 runs (125 to 149 atoms): 297 to 912 s each on 16 vCPUs (AMD EPYC, Intel Xeon).", "rev-vdW-DF2 single point on a slab in our DFT code, with a search for lower electronic states, 2 runs (125 to 149 atoms): 691 to 1,073 s each on 32 vCPUs (Intel Xeon).", "r²SCAN+rVV10 single point on a slab in our DFT code, with a search for lower electronic states, 2 runs (125 to 149 atoms): 389 to 561 s each on 16 vCPUs (AMD EPYC, Intel Xeon).", "optB88-vdW single point on a slab in our DFT code, with a search for lower electronic states, 2 runs (125 to 149 atoms): 151 to 208 s each on 16 vCPUs (AMD EPYC).", "RPBE single point on a slab in our DFT code, with a search for lower electronic states, 2 runs (125 to 149 atoms): 172 to 285 s each on 16 vCPUs (AMD EPYC, Intel Xeon).", "rev-vdW-DF2 single point on a slab in our DFT code, with a search for lower electronic states (125 atoms): 210 s on 16 vCPUs (Intel Xeon).", "searches for saddles and their ends with a learned potential, and not DFT (149 atoms): 26 s on one shared H100.", "rev-vdW-DF2 force constants of an adsorbate by finite differences in our DFT code, 4 runs (149 atoms): 1,405 to 2,324 s each on 16 vCPUs (AMD EPYC, Intel Xeon)."]}